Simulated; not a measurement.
{"material": "amorphous Ta₀.₉Nb₀.₁O₂.₅ on GaN", "family": "amorphous insulators on GaN and silicon carbide", "design": {"channel": "GaN", "host": "Ta", "guest": "Nb", "share": 0.1, "nitrogen": 0}, "what": "one periodic stack of amorphous Ta₀.₉Nb₀.₁O₂.₅ and GaN(0001), with two interfaces", "formula": "Ga120Nb3Ta27H18N120O84", "method": "Quenched from the melt with the learned potential PET-MAD, and partly relaxed in r²SCAN with the channel's inner planes held. The barriers use this stack's line-up, HSE06 edges for the channel, and dielectric-dependent PBE0 edges for the vibrating glass. The channel is two mirrored halves, whose backs are capped with hydrogen and face each other across a gap.", "check_against_measurements": {"summary": "Barriers for holes were compared with 18 photoemission values from three groups, mostly of simple oxides on GaN. A change of insulator within one group's values was 0.63 eV off, against 1.03 eV for predicting no change, but among the metal oxides alone it was hardly better than predicting no change. Barriers for electrons failed the same check (1.6 eV off, no better than no change), and oxynitrides, the interface's own dipole and the other properties are unchecked.", "properties": {"barrier for holes": {"bar": "missed, with an error in a change of 0.63 eV, where 0.5 was allowed and predicting no change gives 1.03", "least_change_taken_as_resolved": "0.65 eV"}}, "failed": {"barrier for electrons": "an error in a change of 1.63 eV, against a bar of 0.50 and 1.60 for predicting no change"}}, "known_limit": "Against 12 measured cases on GaN and SiC, ten of this method's conduction edges were within about 0.8 eV, as often high as low. MgO's was about 3 eV too low, and that of an oxide of Al and Ti 1.5 eV too high. So a change in the barrier for electrons between insulators was no better than predicting none.", "caveats": ["By our own rule, a cell is partly crystallised if its cations' strongest Bragg peak is over half a perfect crystal's. Glassy ones have 0.15 to 0.4 of it, and some lie between.", "The hybrid's gaps of these glasses can miss those of real films by about 2 eV either way. Silica's is 9.9 eV against a measured 8.9 (Afanas'ev and Stesmans, 2000), and MgO's barriers on GaN are 2.3 eV for holes and 0.1 for electrons, against a measured 1.2 and 2.8 (Supardan and colleagues, 2019)."], "against_photoemission": "This very pair wasn't compared. In the check's Ta₂O₅ on GaN, the insulator's conduction edge over the channel's valence edge is 0.78 eV above one group's measured value, and the barrier for holes is 0.44 eV above one group's measured value. This design may miss by another amount.", "quench_ps": 13.8, "partly_crystallised": false, "strongest_bragg_peak_of_the_cations": 0.432, "barriers_ev": {"electrons": 1.456, "holes": 0.84}, "r2scan_gap_at_one_k_point_ev": 2.12, "largest_force_left_ev_angstrom": 0.083, "structure_from_learned_potential": {"lattice_angstrom": [[9.567, 5.524, 0.0], [-9.567, 5.524, 0.0], [0.0, 0.0, 47.654]], "sites_fractional": [["Ga", 0.0031, 0.5026, 0.5901], ["Ga", 0.1656, 0.8351, 0.5885], ["Ga", 0.9987, 0.002, 0.588], ["Ga", 0.1681, 0.3377, 0.5888], ["Ga", 0.3362, 0.6683, 0.5885], ["Ga", 0.3296, 0.1652, 0.5907], ["Ga", 0.5045, 0.5042, 0.5886], ["Ga", 0.6694, 0.8379, 0.5853], ["Ga", 0.4977, 0.003, 0.5862], ["Ga", 0.667, 0.3366, 0.5897], ["Ga", 0.8371, 0.6702, 0.5892], ["Ga", 0.8342, 0.1688, 0.5876], ["N", 0.1696, 0.669, 0.5757], ["N", 0.3306, 0.0018, 0.5751], ["N", 0.1668, 0.1702, 0.5759], ["N", 0.3375, 0.5025, 0.5751], ["N", 0.4991, 0.8355, 0.5743], ["N", 0.497, 0.3323, 0.5766], ["N", 0.6712, 0.6702, 0.5747], ["N", 0.8356, 0.0038, 0.574], ["N", 0.667, 0.1716, 0.575], ["N", 0.8359, 0.5014, 0.5759], ["N", 0.9996, 0.8359, 0.5747], ["N", 0.0001, 0.3361, 0.5755], ["Ga", 0.167, 0.6668, 0.5346], ["Ga", 0.3323, 0.0004, 0.5342], ["Ga", 0.1671, 0.1674, 0.5347], ["Ga", 0.3341, 0.5003, 0.5344], ["Ga", 0.4991, 0.833, 0.5336], ["Ga", 0.4992, 0.3326, 0.535], ["Ga", 0.6676, 0.6665, 0.534], ["Ga", 0.8343, 0.0009, 0.5335], ["Ga", 0.6671, 0.1681, 0.5342], ["Ga", 0.834, 0.5, 0.5349], ["Ga", 0.9995, 0.8333, 0.5342], ["Ga", 0.0003, 0.3342, 0.5345], ["N", 0.0, 0.5, 0.5208], ["N", 0.1667, 0.8333, 0.5208], ["N", 0.0, 0.0, 0.5208], ["N", 0.1667, 0.3333, 0.5208], ["N", 0.3333, 0.6667, 0.5208], ["N", 0.3333, 0.1667, 0.5208], ["N", 0.5, 0.5, 0.5208], ["N", 0.6667, 0.8333, 0.5208], ["N", 0.5, 0.0, 0.5208], ["N", 0.6667, 0.3333, 0.5208], ["N", 0.8333, 0.6667, 0.5208], ["N", 0.8333, 0.1667, 0.5208], ["Ga", 0.0, 0.5, 0.4798], ["Ga", 0.1667, 0.8333, 0.4798], ["Ga", 0.0, 0.0, 0.4798], ["Ga", 0.1667, 0.3333, 0.4798], ["Ga", 0.3333, 0.6667, 0.4798], ["Ga", 0.3333, 0.1667, 0.4798], ["Ga", 0.5, 0.5, 0.4798], ["Ga", 0.6667, 0.8333, 0.4798], ["Ga", 0.5, 0.0, 0.4798], ["Ga", 0.6667, 0.3333, 0.4798], ["Ga", 0.8333, 0.6667, 0.4798], ["Ga", 0.8333, 0.1667, 0.4798], ["N", 0.1667, 0.6667, 0.4663], ["N", 0.3333, 1.0, 0.4663], ["N", 0.1667, 0.1667, 0.4663], ["N", 0.3333, 0.5, 0.4663], ["N", 0.5, 0.8333, 0.4663], ["N", 0.5, 0.3333, 0.4663], ["N", 0.6667, 0.6667, 0.4663], ["N", 0.8333, 1.0, 0.4663], ["N", 0.6667, 0.1667, 0.4663], ["N", 0.8333, 0.5, 0.4663], ["N", 0.0, 0.8333, 0.4663], ["N", 1.0, 0.3333, 0.4663], ["Ga", 0.1667, 0.6667, 0.4253], ["Ga", 0.3333, 1.0, 0.4253], ["Ga", 0.1667, 0.1667, 0.4253], ["Ga", 0.3333, 0.5, 0.4253], ["Ga", 0.5, 0.8333, 0.4253], ["Ga", 0.5, 0.3333, 0.4253], ["Ga", 0.6667, 0.6667, 0.4253], ["Ga", 0.8333, 1.0, 0.4253], ["Ga", 0.6667, 0.1667, 0.4253], ["Ga", 0.8333, 0.5, 0.4253], ["Ga", 0.0, 0.8333, 0.4253], ["Ga", 1.0, 0.3333, 0.4253], ["N", 0.0, 0.5, 0.4118], ["N", 0.1667, 0.8333, 0.4118], ["N", 0.0, 0.0, 0.4118], ["N", 0.1667, 0.3333, 0.4118], ["N", 0.3333, 0.6667, 0.4118], ["N", 0.3333, 0.1667, 0.4118], ["N", 0.5, 0.5, 0.4118], ["N", 0.6667, 0.8333, 0.4118], ["N", 0.5, 0.0, 0.4118], ["N", 0.6667, 0.3333, 0.4118], ["N", 0.8333, 0.6667, 0.4118], ["N", 0.8333, 0.1667, 0.4118], ["Ga", 0.0, 0.5, 0.3708], ["Ga", 0.1667, 0.8333, 0.3708], ["Ga", 0.0, 0.0, 0.3708], ["Ga", 0.1667, 0.3333, 0.3708], ["Ga", 0.3333, 0.6667, 0.3708], ["Ga", 0.3333, 0.1667, 0.3708], ["Ga", 0.5, 0.5, 0.3708], ["Ga", 0.6667, 0.8333, 0.3708], ["Ga", 0.5, 0.0, 0.3708], ["Ga", 0.6667, 0.3333, 0.3708], ["Ga", 0.8333, 0.6667, 0.3708], ["Ga", 0.8333, 0.1667, 0.3708], ["N", 0.1667, 0.6667, 0.3573], ["N", 0.3333, 1.0, 0.3573], ["N", 0.1667, 0.1667, 0.3573], ["N", 0.3333, 0.5, 0.3573], ["N", 0.5, 0.8333, 0.3573], ["N", 0.5, 0.3333, 0.3573], ["N", 0.6667, 0.6667, 0.3573], ["N", 0.8333, 1.0, 0.3573], ["N", 0.6667, 0.1667, 0.3573], ["N", 0.8333, 0.5, 0.3573], ["N", 0.0, 0.8333, 0.3573], ["N", 1.0, 0.3333, 0.3573], ["H", 0.3333, 1.0, 0.3359], ["H", 0.1667, 0.1667, 0.3359], ["H", 0.3333, 0.5, 0.3359], ["H", 0.5, 0.8333, 0.3359], ["H", 0.6667, 0.6667, 0.3359], ["H", 0.6667, 0.1667, 0.3359], ["H", 0.8333, 0.5, 0.3359], ["H", 0.0, 0.8333, 0.3359], ["H", 1.0, 0.3333, 0.3359], ["Ga", 0.0033, 0.4995, 0.9995], ["Ga", 0.1653, 0.8412, 1.0], ["Ga", 0.9976, 0.0022, 0.0015], ["Ga", 0.165, 0.3326, 0.0016], ["Ga", 0.3405, 0.6753, 0.9964], ["Ga", 0.3324, 0.1658, 0.9998], ["Ga", 0.4951, 0.5053, 0.9976], ["Ga", 0.6675, 0.8365, 0.0024], ["Ga", 0.498, 0.9985, 0.0026], ["Ga", 0.6662, 0.336, 0.0067], ["Ga", 0.8321, 0.6711, 0.002], ["Ga", 0.8372, 0.1709, 0.0006], ["N", 0.1696, 0.6726, 0.0107], ["N", 0.3326, 0.0023, 0.0145], ["N", 0.1681, 0.1663, 0.0139], ["N", 0.3306, 0.5046, 0.0127], ["N", 0.4996, 0.833, 0.0148], ["N", 0.4989, 0.3385, 0.0122], ["N", 0.6622, 0.6652, 0.0135], ["N", 0.8333, 0.0046, 0.0151], ["N", 0.6676, 0.1692, 0.0135], ["N", 0.8356, 0.5028, 0.0131], ["N", 0.9988, 0.8357, 0.0151], ["N", 0.999, 0.3349, 0.0151], ["Ga", 0.1685, 0.6681, 0.0531], ["Ga", 0.3325, 0.0001, 0.0549], ["Ga", 0.1667, 0.1663, 0.0546], ["Ga", 0.3332, 0.5016, 0.0537], ["Ga", 0.499, 0.8319, 0.0549], ["Ga", 0.4977, 0.3343, 0.0546], ["Ga", 0.6654, 0.666, 0.0545], ["Ga", 0.8337, 0.0007, 0.0552], ["Ga", 0.6673, 0.1654, 0.0553], ["Ga", 0.8359, 0.5019, 0.0551], ["Ga", 0.0007, 0.8343, 0.0551], ["Ga", 0.9999, 0.3334, 0.0551], ["N", 0.0, 0.5, 0.0679], ["N", 0.1667, 0.8333, 0.0679], ["N", 0.0, 0.0, 0.0679], ["N", 0.1667, 0.3333, 0.0679], ["N", 0.3333, 0.6667, 0.0679], ["N", 0.3333, 0.1667, 0.0679], ["N", 0.5, 0.5, 0.0679], ["N", 0.6667, 0.8333, 0.0679], ["N", 0.5, 0.0, 0.0679], ["N", 0.6667, 0.3333, 0.0679], ["N", 0.8333, 0.6667, 0.0679], ["N", 0.8333, 0.1667, 0.0679], ["Ga", 0.0, 0.5, 0.109], ["Ga", 0.1667, 0.8333, 0.109], ["Ga", 0.0, 0.0, 0.109], ["Ga", 0.1667, 0.3333, 0.109], ["Ga", 0.3333, 0.6667, 0.109], ["Ga", 0.3333, 0.1667, 0.109], ["Ga", 0.5, 0.5, 0.109], ["Ga", 0.6667, 0.8333, 0.109], ["Ga", 0.5, 0.0, 0.109], ["Ga", 0.6667, 0.3333, 0.109], ["Ga", 0.8333, 0.6667, 0.109], ["Ga", 0.8333, 0.1667, 0.109], ["N", 0.1667, 0.6667, 0.1224], ["N", 0.3333, 1.0, 0.1224], ["N", 0.1667, 0.1667, 0.1224], ["N", 0.3333, 0.5, 0.1224], ["N", 0.5, 0.8333, 0.1224], ["N", 0.5, 0.3333, 0.1224], ["N", 0.6667, 0.6667, 0.1224], ["N", 0.8333, 1.0, 0.1224], ["N", 0.6667, 0.1667, 0.1224], ["N", 0.8333, 0.5, 0.1224], ["N", 0.0, 0.8333, 0.1224], ["N", 1.0, 0.3333, 0.1224], ["Ga", 0.1667, 0.6667, 0.1635], ["Ga", 0.3333, 1.0, 0.1635], ["Ga", 0.1667, 0.1667, 0.1635], ["Ga", 0.3333, 0.5, 0.1635], ["Ga", 0.5, 0.8333, 0.1635], ["Ga", 0.5, 0.3333, 0.1635], ["Ga", 0.6667, 0.6667, 0.1635], ["Ga", 0.8333, 1.0, 0.1635], ["Ga", 0.6667, 0.1667, 0.1635], ["Ga", 0.8333, 0.5, 0.1635], ["Ga", 0.0, 0.8333, 0.1635], ["Ga", 1.0, 0.3333, 0.1635], ["N", 0.0, 0.5, 0.1769], ["N", 0.1667, 0.8333, 0.1769], ["N", 0.0, 0.0, 0.1769], ["N", 0.1667, 0.3333, 0.1769], ["N", 0.3333, 0.6667, 0.1769], ["N", 0.3333, 0.1667, 0.1769], ["N", 0.5, 0.5, 0.1769], ["N", 0.6667, 0.8333, 0.1769], ["N", 0.5, 0.0, 0.1769], ["N", 0.6667, 0.3333, 0.1769], ["N", 0.8333, 0.6667, 0.1769], ["N", 0.8333, 0.1667, 0.1769], ["Ga", 0.0, 0.5, 0.218], ["Ga", 0.1667, 0.8333, 0.218], ["Ga", 0.0, 0.0, 0.218], ["Ga", 0.1667, 0.3333, 0.218], ["Ga", 0.3333, 0.6667, 0.218], ["Ga", 0.3333, 0.1667, 0.218], ["Ga", 0.5, 0.5, 0.218], ["Ga", 0.6667, 0.8333, 0.218], ["Ga", 0.5, 0.0, 0.218], ["Ga", 0.6667, 0.3333, 0.218], ["Ga", 0.8333, 0.6667, 0.218], ["Ga", 0.8333, 0.1667, 0.218], ["N", 0.1667, 0.6667, 0.2314], ["N", 0.3333, 1.0, 0.2314], ["N", 0.1667, 0.1667, 0.2314], ["N", 0.3333, 0.5, 0.2314], ["N", 0.5, 0.8333, 0.2314], ["N", 0.5, 0.3333, 0.2314], ["N", 0.6667, 0.6667, 0.2314], ["N", 0.8333, 1.0, 0.2314], ["N", 0.6667, 0.1667, 0.2314], ["N", 0.8333, 0.5, 0.2314], ["N", 0.0, 0.8333, 0.2314], ["N", 1.0, 0.3333, 0.2314], ["H", 0.3333, 1.0, 0.2528], ["H", 0.1667, 0.1667, 0.2528], ["H", 0.3333, 0.5, 0.2528], ["H", 0.5, 0.8333, 0.2528], ["H", 0.6667, 0.6667, 0.2528], ["H", 0.6667, 0.1667, 0.2528], ["H", 0.8333, 0.5, 0.2528], ["H", 0.0, 0.8333, 0.2528], ["H", 1.0, 0.3333, 0.2528], ["O", 0.7863, 0.6216, 0.8736], ["Ta", 0.1029, 0.2458, 0.7109], ["Ta", 0.5762, 0.77, 0.7529], ["O", 0.9568, 0.4195, 0.9069], ["O", 0.9779, 0.4456, 0.7773], ["O", 0.6543, 0.9122, 0.7251], ["Ta", 0.4575, 0.8842, 0.9314], ["O", 0.798, 0.2679, 0.7335], ["O", 0.6557, 0.8529, 0.6239], ["O", 0.0721, 0.1188, 0.7404], ["O", 0.0964, 0.7892, 0.8116], ["O", 0.0621, 0.8548, 0.674], ["O", 0.3764, 0.2023, 0.9009], ["Nb", 0.7244, 0.1039, 0.7124], ["O", 0.5228, 0.6632, 0.7915], ["O", 0.5186, 0.8974, 0.7712], ["O", 0.1396, 0.8337, 0.6264], ["O", 0.6338, 0.2132, 0.7777], ["Ta", 0.305, 0.0546, 0.9297], ["O", 0.4803, 0.9798, 0.9654], ["O", 0.8627, 0.8853, 0.9146], ["Ta", 0.8313, 0.2678, 0.774], ["O", 0.5547, 0.4015, 0.6825], ["Ta", 0.415, 0.5787, 0.9277], ["O", 0.6561, 0.9796, 0.9178], ["O", 0.9038, 0.1342, 0.7031], ["O", 0.2413, 0.527, 0.7964], ["O", 0.1273, 0.299, 0.9649], ["O", 0.3873, 0.4455, 0.8968], ["Ta", 0.4527, 0.9365, 0.8369], ["O", 0.6777, 0.1378, 0.6762], ["O", 0.1019, 0.0066, 0.7903], ["Ta", 0.345, 0.3236, 0.8677], ["O", 0.4113, 0.0055, 0.8069], ["O", 0.4284, 0.7349, 0.9067], ["O", 0.4643, 0.5123, 0.96], ["O", 0.3148, 0.3536, 0.7139], ["O", 0.0325, 0.626, 0.8634], ["O", 0.8511, 0.5547, 0.673], ["Nb", 0.9864, 0.0481, 0.8847], ["O", 0.5491, 0.5472, 0.6266], ["O", 0.3634, 0.6519, 0.7467], ["Nb", 0.1343, 0.0253, 0.6511], ["O", 0.9369, 0.1655, 0.8644], ["O", 0.3547, 0.7358, 0.8353], ["O", 0.5026, 0.0111, 0.6251], ["O", 0.9576, 0.9786, 0.9635], ["O", 0.9782, 0.8426, 0.7512], ["O", 0.0986, 0.376, 0.6809], ["Ta", 0.9781, 0.8348, 0.9413], ["O", 0.1474, 0.704, 0.7604], ["O", 0.5391, 0.069, 0.7274], ["Ta", 0.4023, 0.6041, 0.8207], ["Ta", 0.4838, 0.0425, 0.7641], ["O", 0.4918, 0.295, 0.8554], ["O", 0.7584, 0.8431, 0.7683], ["O", 0.619, 0.9326, 0.8292], ["O", 0.8746, 0.1282, 0.7666], ["O", 0.2861, 0.8724, 0.9219], ["O", 0.1244, 0.0061, 0.9165], ["O", 0.6409, 0.6542, 0.6727], ["O", 0.8099, 0.1413, 0.6256], ["O", 0.1141, 0.3909, 0.7368], ["Ta", 0.0258, 0.6901, 0.6544], ["O", 0.3729, 0.5582, 0.6742], ["O", 0.2966, 0.9993, 0.7567], ["O", 0.295, 0.9201, 0.8608], ["Ta", 0.1777, 0.5028, 0.6526], ["Ta", 0.6878, 0.5072, 0.6521], ["O", 0.0362, 0.5292, 0.6288], ["O", 0.3544, 0.6574, 0.6279], ["Ta", 0.1092, 0.8111, 0.8497], ["Ta", 0.5291, 0.6995, 0.6489], ["O", 0.9724, 0.1558, 0.9173], ["O", 0.9952, 0.0015, 0.627], ["Ta", 0.8118, 0.0689, 0.8338], ["O", 0.8484, 0.694, 0.9642], ["O", 0.5693, 0.6159, 0.73], ["Ta", 0.5499, 0.2139, 0.8851], ["O", 0.5527, 0.6535, 0.8518], ["O", 0.141, 0.1426, 0.6795], ["O", 0.1552, 0.653, 0.6719], ["O", 0.5606, 0.8568, 0.6701], ["O", 0.9994, 0.4619, 0.9623], ["O", 0.3469, 0.1635, 0.9616], ["O", 0.7969, 0.9147, 0.8662], ["Ta", 0.0373, 0.3503, 0.938], ["O", 0.7091, 0.3746, 0.8954], ["O", 0.5024, 0.0935, 0.9176], ["Ta", 0.1262, 0.8612, 0.7718], ["Ta", 0.9495, 0.9959, 0.7696], ["O", 0.6777, 0.8647, 0.9647], ["Ta", 0.6479, 0.0215, 0.645], ["Ta", 0.6932, 0.7199, 0.878], ["O", 0.1452, 0.8862, 0.9626], ["Ta", 0.8993, 0.5379, 0.8926], ["O", 0.8196, 0.2192, 0.8151], ["O", 0.9672, 0.6831, 0.9178], ["O", 0.9053, 0.0177, 0.8106], ["O", 0.2129, 0.477, 0.9244], ["O", 0.6627, 0.3641, 0.6282], ["O", 0.5776, 0.0941, 0.8619], ["Ta", 0.1803, 0.5495, 0.7607], ["O", 0.1669, 0.1697, 0.8695], ["O", 0.2934, 0.1326, 0.6289], ["O", 0.0218, 0.899, 0.8644], ["O", 0.6105, 0.6615, 0.9129], ["Ta", 0.4759, 0.5002, 0.6997], ["O", 0.1702, 0.3729, 0.6263], ["O", 0.8425, 0.1675, 0.9613], ["Ta", 0.8029, 0.001, 0.9403], ["O", 0.3302, 0.4194, 0.8368], ["O", 0.8468, 0.6579, 0.6279], ["O", 0.3837, 0.7068, 0.9577]]}, "structure_after_r2scan": {"lattice_angstrom": [[9.567, 5.524, 0.0], [-9.567, 5.524, 0.0], [0.0, 0.0, 47.654]], "sites_fractional": [["Ga", 0.0039, 0.5013, 0.5899], ["Ga", 0.1664, 0.8337, 0.5885], ["Ga", 0.9996, 0.0008, 0.5878], ["Ga", 0.1691, 0.3368, 0.5885], ["Ga", 0.3373, 0.6674, 0.5887], ["Ga", 0.3301, 0.1638, 0.5904], ["Ga", 0.5052, 0.5034, 0.5884], ["Ga", 0.6701, 0.8364, 0.5853], ["Ga", 0.499, 0.0022, 0.5862], ["Ga", 0.6676, 0.3358, 0.5892], ["Ga", 0.8382, 0.6693, 0.5892], ["Ga", 0.8348, 0.1678, 0.5875], ["N", 0.1707, 0.6681, 0.5758], ["N", 0.3317, 0.0005, 0.575], ["N", 0.1673, 0.1691, 0.5757], ["N", 0.3386, 0.5023, 0.575], ["N", 0.5, 0.8346, 0.5743], ["N", 0.4975, 0.3316, 0.5764], ["N", 0.6724, 0.6695, 0.5746], ["N", 0.8363, 0.0028, 0.5739], ["N", 0.6678, 0.1708, 0.5749], ["N", 0.8371, 0.501, 0.5758], ["N", 0.0008, 0.8348, 0.5747], ["N", 0.0008, 0.3352, 0.5754], ["Ga", 0.1672, 0.6669, 0.5347], ["Ga", 0.3324, 0.0002, 0.5343], ["Ga", 0.1671, 0.1673, 0.5347], ["Ga", 0.3342, 0.5004, 0.5344], ["Ga", 0.4991, 0.8329, 0.5337], ["Ga", 0.4991, 0.3326, 0.535], ["Ga", 0.6679, 0.6666, 0.534], ["Ga", 0.8344, 0.0008, 0.5336], ["Ga", 0.6672, 0.168, 0.5342], ["Ga", 0.8342, 0.5002, 0.5349], ["Ga", 0.9996, 0.8332, 0.5343], ["Ga", 0.0003, 0.3341, 0.5345], ["N", 0.0, 0.5, 0.5208], ["N", 0.1667, 0.8333, 0.5208], ["N", 0.0, 0.0, 0.5208], ["N", 0.1667, 0.3333, 0.5208], ["N", 0.3333, 0.6667, 0.5208], ["N", 0.3333, 0.1667, 0.5208], ["N", 0.5, 0.5, 0.5208], ["N", 0.6667, 0.8333, 0.5208], ["N", 0.5, 0.0, 0.5208], ["N", 0.6667, 0.3333, 0.5208], ["N", 0.8333, 0.6667, 0.5208], ["N", 0.8333, 0.1667, 0.5208], ["Ga", 0.0, 0.5, 0.4798], ["Ga", 0.1667, 0.8333, 0.4798], ["Ga", 0.0, 0.0, 0.4798], ["Ga", 0.1667, 0.3333, 0.4798], ["Ga", 0.3333, 0.6667, 0.4798], ["Ga", 0.3333, 0.1667, 0.4798], ["Ga", 0.5, 0.5, 0.4798], ["Ga", 0.6667, 0.8333, 0.4798], ["Ga", 0.5, 0.0, 0.4798], ["Ga", 0.6667, 0.3333, 0.4798], ["Ga", 0.8333, 0.6667, 0.4798], ["Ga", 0.8333, 0.1667, 0.4798], ["N", 0.1667, 0.6667, 0.4663], ["N", 0.3333, 1.0, 0.4663], ["N", 0.1667, 0.1667, 0.4663], ["N", 0.3333, 0.5, 0.4663], ["N", 0.5, 0.8333, 0.4663], ["N", 0.5, 0.3333, 0.4663], ["N", 0.6667, 0.6667, 0.4663], ["N", 0.8333, 1.0, 0.4663], ["N", 0.6667, 0.1667, 0.4663], ["N", 0.8333, 0.5, 0.4663], ["N", 0.0, 0.8333, 0.4663], ["N", 1.0, 0.3333, 0.4663], ["Ga", 0.1667, 0.6667, 0.4253], ["Ga", 0.3333, 1.0, 0.4253], ["Ga", 0.1667, 0.1667, 0.4253], ["Ga", 0.3333, 0.5, 0.4253], ["Ga", 0.5, 0.8333, 0.4253], ["Ga", 0.5, 0.3333, 0.4253], ["Ga", 0.6667, 0.6667, 0.4253], ["Ga", 0.8333, 1.0, 0.4253], ["Ga", 0.6667, 0.1667, 0.4253], ["Ga", 0.8333, 0.5, 0.4253], ["Ga", 0.0, 0.8333, 0.4253], ["Ga", 1.0, 0.3333, 0.4253], ["N", 0.0, 0.5, 0.4118], ["N", 0.1667, 0.8333, 0.4118], ["N", 0.0, 0.0, 0.4118], ["N", 0.1667, 0.3333, 0.4118], ["N", 0.3333, 0.6667, 0.4118], ["N", 0.3333, 0.1667, 0.4118], ["N", 0.5, 0.5, 0.4118], ["N", 0.6667, 0.8333, 0.4118], ["N", 0.5, 0.0, 0.4118], ["N", 0.6667, 0.3333, 0.4118], ["N", 0.8333, 0.6667, 0.4118], ["N", 0.8333, 0.1667, 0.4118], ["Ga", 0.0, 0.5, 0.3708], ["Ga", 0.1667, 0.8333, 0.3708], ["Ga", 0.0, 0.0, 0.3708], ["Ga", 0.1667, 0.3333, 0.3708], ["Ga", 0.3333, 0.6667, 0.3708], ["Ga", 0.3333, 0.1667, 0.3708], ["Ga", 0.5, 0.5, 0.3708], ["Ga", 0.6667, 0.8333, 0.3708], ["Ga", 0.5, 0.0, 0.3708], ["Ga", 0.6667, 0.3333, 0.3708], ["Ga", 0.8333, 0.6667, 0.3708], ["Ga", 0.8333, 0.1667, 0.3708], ["N", 0.1667, 0.6667, 0.3573], ["N", 0.3333, 1.0, 0.3573], ["N", 0.1667, 0.1667, 0.3573], ["N", 0.3333, 0.5, 0.3573], ["N", 0.5, 0.8333, 0.3573], ["N", 0.5, 0.3333, 0.3573], ["N", 0.6667, 0.6667, 0.3573], ["N", 0.8333, 1.0, 0.3573], ["N", 0.6667, 0.1667, 0.3573], ["N", 0.8333, 0.5, 0.3573], ["N", 0.0, 0.8333, 0.3573], ["N", 1.0, 0.3333, 0.3573], ["H", 0.3333, 1.0, 0.3359], ["H", 0.1667, 0.1667, 0.3359], ["H", 0.3333, 0.5, 0.3359], ["H", 0.5, 0.8333, 0.3359], ["H", 0.6667, 0.6667, 0.3359], ["H", 0.6667, 0.1667, 0.3359], ["H", 0.8333, 0.5, 0.3359], ["H", 0.0, 0.8333, 0.3359], ["H", 1.0, 0.3333, 0.3359], ["Ga", 0.0023, 0.4951, 0.999], ["Ga", 0.1655, 0.8376, 0.9999], ["Ga", 0.9967, 0.9984, 0.0009], ["Ga", 0.1638, 0.3285, 0.0014], ["Ga", 0.3392, 0.6705, 0.9964], ["Ga", 0.3316, 0.163, 0.9996], ["Ga", 0.4942, 0.501, 0.9976], ["Ga", 0.6659, 0.8331, 0.0022], ["Ga", 0.4941, 0.9936, 0.002], ["Ga", 0.6655, 0.3331, 0.0062], ["Ga", 0.8316, 0.6673, 0.0017], ["Ga", 0.8363, 0.167, 1.0], ["N", 0.1686, 0.6686, 0.0107], ["N", 0.331, 0.9996, 0.0147], ["N", 0.1669, 0.1622, 0.0139], ["N", 0.3297, 0.5008, 0.0127], ["N", 0.4984, 0.8299, 0.0147], ["N", 0.4983, 0.3351, 0.0125], ["N", 0.6619, 0.6624, 0.0134], ["N", 0.8326, 0.0014, 0.0148], ["N", 0.6654, 0.1649, 0.0127], ["N", 0.8355, 0.4992, 0.0131], ["N", 0.9985, 0.8326, 0.0147], ["N", 0.9977, 0.3308, 0.015], ["Ga", 0.1682, 0.6675, 0.053], ["Ga", 0.3322, 0.9998, 0.0548], ["Ga", 0.1664, 0.1658, 0.0545], ["Ga", 0.3328, 0.5011, 0.0536], ["Ga", 0.4989, 0.8317, 0.0548], ["Ga", 0.4977, 0.3339, 0.0545], ["Ga", 0.6653, 0.6658, 0.0543], ["Ga", 0.8337, 0.0005, 0.0549], ["Ga", 0.667, 0.1648, 0.0549], ["Ga", 0.8358, 0.5016, 0.0549], ["Ga", 0.0006, 0.8341, 0.0549], ["Ga", 0.9998, 0.333, 0.0549], ["N", 0.0, 0.5, 0.0679], ["N", 0.1667, 0.8333, 0.0679], ["N", 0.0, 0.0, 0.0679], ["N", 0.1667, 0.3333, 0.0679], ["N", 0.3333, 0.6667, 0.0679], ["N", 0.3333, 0.1667, 0.0679], ["N", 0.5, 0.5, 0.0679], ["N", 0.6667, 0.8333, 0.0679], ["N", 0.5, 0.0, 0.0679], ["N", 0.6667, 0.3333, 0.0679], ["N", 0.8333, 0.6667, 0.0679], ["N", 0.8333, 0.1667, 0.0679], ["Ga", 0.0, 0.5, 0.109], ["Ga", 0.1667, 0.8333, 0.109], ["Ga", 0.0, 0.0, 0.109], ["Ga", 0.1667, 0.3333, 0.109], ["Ga", 0.3333, 0.6667, 0.109], ["Ga", 0.3333, 0.1667, 0.109], ["Ga", 0.5, 0.5, 0.109], ["Ga", 0.6667, 0.8333, 0.109], ["Ga", 0.5, 0.0, 0.109], ["Ga", 0.6667, 0.3333, 0.109], ["Ga", 0.8333, 0.6667, 0.109], ["Ga", 0.8333, 0.1667, 0.109], ["N", 0.1667, 0.6667, 0.1224], ["N", 0.3333, 1.0, 0.1224], ["N", 0.1667, 0.1667, 0.1224], ["N", 0.3333, 0.5, 0.1224], ["N", 0.5, 0.8333, 0.1224], ["N", 0.5, 0.3333, 0.1224], ["N", 0.6667, 0.6667, 0.1224], ["N", 0.8333, 1.0, 0.1224], ["N", 0.6667, 0.1667, 0.1224], ["N", 0.8333, 0.5, 0.1224], ["N", 0.0, 0.8333, 0.1224], ["N", 1.0, 0.3333, 0.1224], ["Ga", 0.1667, 0.6667, 0.1635], ["Ga", 0.3333, 1.0, 0.1635], ["Ga", 0.1667, 0.1667, 0.1635], ["Ga", 0.3333, 0.5, 0.1635], ["Ga", 0.5, 0.8333, 0.1635], ["Ga", 0.5, 0.3333, 0.1635], ["Ga", 0.6667, 0.6667, 0.1635], ["Ga", 0.8333, 1.0, 0.1635], ["Ga", 0.6667, 0.1667, 0.1635], ["Ga", 0.8333, 0.5, 0.1635], ["Ga", 0.0, 0.8333, 0.1635], ["Ga", 1.0, 0.3333, 0.1635], ["N", 0.0, 0.5, 0.1769], ["N", 0.1667, 0.8333, 0.1769], ["N", 0.0, 0.0, 0.1769], ["N", 0.1667, 0.3333, 0.1769], ["N", 0.3333, 0.6667, 0.1769], ["N", 0.3333, 0.1667, 0.1769], ["N", 0.5, 0.5, 0.1769], ["N", 0.6667, 0.8333, 0.1769], ["N", 0.5, 0.0, 0.1769], ["N", 0.6667, 0.3333, 0.1769], ["N", 0.8333, 0.6667, 0.1769], ["N", 0.8333, 0.1667, 0.1769], ["Ga", 0.0, 0.5, 0.218], ["Ga", 0.1667, 0.8333, 0.218], ["Ga", 0.0, 0.0, 0.218], ["Ga", 0.1667, 0.3333, 0.218], ["Ga", 0.3333, 0.6667, 0.218], ["Ga", 0.3333, 0.1667, 0.218], ["Ga", 0.5, 0.5, 0.218], ["Ga", 0.6667, 0.8333, 0.218], ["Ga", 0.5, 0.0, 0.218], ["Ga", 0.6667, 0.3333, 0.218], ["Ga", 0.8333, 0.6667, 0.218], ["Ga", 0.8333, 0.1667, 0.218], ["N", 0.1667, 0.6667, 0.2314], ["N", 0.3333, 1.0, 0.2314], ["N", 0.1667, 0.1667, 0.2314], ["N", 0.3333, 0.5, 0.2314], ["N", 0.5, 0.8333, 0.2314], ["N", 0.5, 0.3333, 0.2314], ["N", 0.6667, 0.6667, 0.2314], ["N", 0.8333, 1.0, 0.2314], ["N", 0.6667, 0.1667, 0.2314], ["N", 0.8333, 0.5, 0.2314], ["N", 0.0, 0.8333, 0.2314], ["N", 1.0, 0.3333, 0.2314], ["H", 0.3333, 1.0, 0.2528], ["H", 0.1667, 0.1667, 0.2528], ["H", 0.3333, 0.5, 0.2528], ["H", 0.5, 0.8333, 0.2528], ["H", 0.6667, 0.6667, 0.2528], ["H", 0.6667, 0.1667, 0.2528], ["H", 0.8333, 0.5, 0.2528], ["H", 0.0, 0.8333, 0.2528], ["H", 1.0, 0.3333, 0.2528], ["O", 0.7824, 0.6023, 0.8735], ["Ta", 0.0968, 0.2282, 0.7095], ["Ta", 0.577, 0.7525, 0.7526], ["O", 0.9528, 0.4017, 0.9072], ["O", 0.9758, 0.4272, 0.7774], ["O", 0.6511, 0.8932, 0.7243], ["Ta", 0.4534, 0.8654, 0.9315], ["O", 0.7952, 0.2456, 0.7338], ["O", 0.6555, 0.8482, 0.6238], ["O", 0.0681, 0.0976, 0.7382], ["O", 0.0857, 0.7679, 0.8115], ["O", 0.0599, 0.8459, 0.674], ["O", 0.3714, 0.1788, 0.9011], ["Nb", 0.7183, 0.0853, 0.7119], ["O", 0.5217, 0.6447, 0.7912], ["O", 0.5231, 0.8816, 0.7708], ["O", 0.1398, 0.8302, 0.6265], ["O", 0.6333, 0.1951, 0.7778], ["Ta", 0.3033, 0.0353, 0.9311], ["O", 0.453, 0.9555, 0.9657], ["O", 0.8578, 0.8686, 0.9149], ["Ta", 0.8317, 0.249, 0.7743], ["O", 0.5524, 0.3917, 0.6811], ["Ta", 0.4104, 0.5588, 0.9277], ["O", 0.6526, 0.9645, 0.9174], ["O", 0.8985, 0.1186, 0.7012], ["O", 0.2413, 0.5022, 0.7953], ["O", 0.1229, 0.2839, 0.9652], ["O", 0.383, 0.4257, 0.8967], ["Ta", 0.4452, 0.911, 0.8374], ["O", 0.6751, 0.1309, 0.6763], ["O", 0.1047, 0.9937, 0.7893], ["Ta", 0.3424, 0.3025, 0.8678], ["O", 0.4052, 0.9787, 0.8068], ["O", 0.4243, 0.7167, 0.9069], ["O", 0.4604, 0.494, 0.96], ["O", 0.3097, 0.3401, 0.7122], ["O", 0.0213, 0.5984, 0.8626], ["O", 0.8516, 0.5457, 0.6726], ["Nb", 0.9838, 0.0283, 0.8843], ["O", 0.5509, 0.5456, 0.6262], ["O", 0.3621, 0.633, 0.7463], ["Nb", 0.1343, 0.0143, 0.6502], ["O", 0.9355, 0.1437, 0.8637], ["O", 0.3502, 0.7101, 0.8348], ["O", 0.5051, 0.0082, 0.625], ["O", 0.9509, 0.963, 0.9633], ["O", 0.9817, 0.8237, 0.7507], ["O", 0.0976, 0.3655, 0.6801], ["Ta", 0.9752, 0.8195, 0.9407], ["O", 0.1489, 0.6866, 0.7603], ["O", 0.5349, 0.049, 0.7275], ["Ta", 0.3995, 0.5805, 0.8201], ["Ta", 0.4837, 0.024, 0.7646], ["O", 0.4888, 0.273, 0.8557], ["O", 0.7608, 0.8248, 0.7666], ["O", 0.6129, 0.9106, 0.8291], ["O", 0.882, 0.1145, 0.7668], ["O", 0.2847, 0.8535, 0.9204], ["O", 0.1217, 0.987, 0.9166], ["O", 0.6407, 0.6466, 0.6728], ["O", 0.8111, 0.1389, 0.6253], ["O", 0.1099, 0.3727, 0.736], ["Ta", 0.0261, 0.683, 0.6547], ["O", 0.3727, 0.5503, 0.6737], ["O", 0.2969, 0.9814, 0.7565], ["O", 0.2824, 0.8899, 0.8599], ["Ta", 0.179, 0.4966, 0.6528], ["Ta", 0.6889, 0.5034, 0.6518], ["O", 0.0379, 0.5254, 0.6285], ["O", 0.3568, 0.6546, 0.6279], ["Ta", 0.0965, 0.7851, 0.8496], ["Ta", 0.5306, 0.6953, 0.6493], ["O", 0.9683, 0.1399, 0.9171], ["O", 0.9945, 0.9933, 0.6266], ["Ta", 0.8068, 0.0426, 0.8334], ["O", 0.8459, 0.6787, 0.9639], ["O", 0.5689, 0.5982, 0.7298], ["Ta", 0.5455, 0.1928, 0.8858], ["O", 0.5505, 0.6317, 0.8514], ["O", 0.1379, 0.1318, 0.6782], ["O", 0.1573, 0.6468, 0.6718], ["O", 0.5649, 0.8541, 0.6703], ["O", 0.9975, 0.4502, 0.9621], ["O", 0.3451, 0.1535, 0.9617], ["O", 0.7909, 0.8938, 0.8664], ["Ta", 0.0324, 0.3347, 0.9381], ["O", 0.7057, 0.355, 0.8955], ["O", 0.5001, 0.0762, 0.9191], ["Ta", 0.1273, 0.843, 0.7719], ["Ta", 0.9518, 0.9787, 0.7685], ["O", 0.6691, 0.8549, 0.9644], ["Ta", 0.65, 0.018, 0.6448], ["Ta", 0.6881, 0.6991, 0.878], ["O", 0.1451, 0.8744, 0.962], ["Ta", 0.894, 0.5191, 0.8927], ["O", 0.8171, 0.1948, 0.815], ["O", 0.9655, 0.67, 0.9171], ["O", 0.8964, 0.9881, 0.81], ["O", 0.2081, 0.4565, 0.9238], ["O", 0.6632, 0.3622, 0.6274], ["O", 0.5666, 0.0684, 0.8627], ["Ta", 0.1795, 0.53, 0.7602], ["O", 0.1638, 0.1488, 0.8693], ["O", 0.2924, 0.1262, 0.6282], ["O", 0.0145, 0.8796, 0.8645], ["O", 0.6056, 0.6425, 0.913], ["Ta", 0.4725, 0.4866, 0.6993], ["O", 0.1738, 0.3706, 0.6258], ["O", 0.8383, 0.1563, 0.9608], ["Ta", 0.8006, 0.9884, 0.9399], ["O", 0.3288, 0.3956, 0.8363], ["O", 0.8479, 0.6553, 0.6279], ["O", 0.3789, 0.6882, 0.9576]]}, "definitions": "The barrier for holes is the channel's valence edge less the insulator's, and that for electrons is the insulator's conduction edge less the channel's. By our own rule, the glass's valence edge passes over one filled level for every 20 anions, which in oxides usually puts it 0.2 to 0.7 eV under the highest, and with nitrogen can put it further. Its conduction edge passes over up to as many empty levels that are spread over fewer than ten atoms.", "run_times": ["r²SCAN and HSE06 on the channel's crystal (4 atoms): 11 s on 16 vCPUs (Intel Xeon).", "melt, quench and vibrations of the glass with PET-MAD, 6 runs (98 atoms): 965 to 2,458 s each on 4 vCPUs (AMD EPYC, Intel Xeon).", "r²SCAN relaxation of the glass in the DFT code, 6 runs (98 atoms): 195 to 579 s each on 16 vCPUs (AMD EPYC, Intel Xeon).", "levels of the glass in the DFT code, once with HSE06 and twice with dielectric-dependent PBE0, 6 runs (98 atoms): 255 to 442 s each on 16 vCPUs (AMD EPYC, Intel Xeon).", "melt and quench of the insulator on the channel with PET-MAD, 10 runs (282 atoms): 638 to 1,809 s each on 16 vCPUs (AMD EPYC, Intel Xeon).", "r²SCAN relaxation of the stack in the DFT code, 10 runs (372 atoms): 343 to 1,352 s each on 16 vCPUs (AMD EPYC, Intel Xeon)."]}